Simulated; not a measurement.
{"formula": "Na4InSbO6", "space_group": "C2", "property": "refractive index and optical absorption", "method": {"name": "r²SCAN by independent particles, moved to HSE06's gap, without excitons, local fields, phonons or spin–orbit coupling", "program": "dft", "known_error": "In our tests on 54 crystals with direct gaps over 1.2 eV, it missed the refractive index measured below the gap by 3% on average, while Abbe numbers were about a quarter too high, and absorption near the edge was often only half the measured."}, "notes": ["If p, d or f levels of Sb form a band edge, spin–orbit coupling mixes them, which can brighten a weak or forbidden transition, though not one that parity forbids.", "The remaining notes are on the crystal's structure and ground state.", "The gap in r²SCAN is typically 20 to 30% too narrow, by our tests."], "values": {"refractive_index_at_long_wavelengths": 1.76, "electronic_permittivity": 3.11, "refractive_index_at_589_nm": 1.79, "refractive_index_at_589_nm_by_polarisation": {"perpendicular to the ab plane": 1.76, "along b": 1.81, "along a": 1.81}, "birefringence_at_long_wavelengths": 0.042, "birefringence_at_589_nm": 0.045, "abbe_number": 35, "onset_of_direct_absorption_at_1_per_μm_eV": 4.57, "onset_above_band_gap_eV": 0.46, "onset_of_direct_absorption_at_10_per_μm_eV": 5.0, "direct_absorption_at_589_nm_per_μm": 0, "efficiency_of_an_ideal_solar_cell_0.5_μm_thick_by_direct_absorption_percent": 0.0}, "structure": {"cell": {"a": 5.573, "b": 9.623, "c": 5.735, "beta": 109.36}, "sites": [["Na", "2a", 0, 0, 0], ["Na", "2a", 0, 0.318, 0], ["Na", "2a", 0, 0.6585, 0], ["Na", "2b", 0, 0.1592, 0.5], ["In", "2b", 0, 0.8264, 0.5], ["Sb", "2b", 0, 0.4918, 0.5], ["O", "4c", 0.205, 0.6475, 0.7132], ["O", "4c", 0.2263, 0.4816, 0.2902], ["O", "4c", 0.2379, 0.3484, 0.714]], "relaxed_in": "r²SCAN", "starting_structure": "a guess, made by putting other elements into another crystal's structure, and relaxing or resizing it with learned potentials"}, "ground_state": {"method": "r²SCAN", "program": "dft", "energy_above_hull_meV_per_atom": 0, "magnetic_order": "none"}, "notes_on_the_results": {"notes": ["Every transition is moved up by 0.99 eV, which makes the least direct gap 4.19 eV, as in HSE06. The band gap in HSE06 is 4.11 eV, and without phonons nothing is absorbed between the two.", "The transition across r²SCAN's least direct gap, at Γ, is weak: its Kane energy 2|p|²/m is 0.28 eV, as a mean over polarisations. That is summed over the 2 transitions within about 0.03 eV of the lowest. The first transition at that point whose mean Kane energy is 1 eV or more lies 0.40 eV higher.", "Direct absorption that is under 1 per μm, but can still matter in a thick piece, begins at the least direct gap of 4.19 eV.", "The polarisations' onsets lie close together: their spread, from where one reaches 1 per μm to where all do, is 0.06 eV.", "Up to 11 eV, the mean ε₂, smoothed by 0.1 eV, has a peak of 4.4 at 9.8 eV.", "The onsets share the error of HSE06's gap. In our tests on crystals other than halides to which it gave 4 to 6 eV, HSE06 missed 14 measured band gaps by 0.4 eV on average, nearly always too narrow, and 28 edges of absorption by as much, either way."]}, "run_times": {"this_property": ["HSE06 single point with band energies (12 atoms, 36 k-points, bands at 7 k-points): 28 s on 16 vCPUs (Intel Xeon).", "r²SCAN single point with independent-particle optics (12 atoms, 5×5×5 k-mesh, 84 bands, k·p interpolation between the k-points): 1.8 min on 4 vCPUs (Intel Xeon).", "r²SCAN single point with independent-particle optics (12 atoms, 5×5×5 k-mesh, 1 k-point for the optics, 19 empty bands): 35 s on 4 vCPUs (Intel Xeon).", "Together these used 17 vCPU-minutes."]}}